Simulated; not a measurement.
{"material": "amorphous SiO₂/largely crystalline HfO₂ with an oxide layer of 75% Tm and 25% In", "family": "dipole layers between amorphous silica and largely crystalline hafnia", "design": {"dopant": "Tm", "codopant": "In", "share": 25}, "added_cations_1e14_per_cm2": {"In": 1.81, "Tm": 5.44}, "method": "Learned potentials made this structure. NEP89 quenched the two films, and PET-MAD relaxed them, and then, with every mass set to 25 u, melted the middle of the stack at 5000 K, held it at 3200 K for 4.5 ps, cooled it to 1400 K in 9 ps and then to 100 K, and relaxed it. r²SCAN in our DFT code at 500 eV (PAW, Γ point, dipole correction) then relaxed it for up to 12 steps, towards 0.12 eV/Å. Atoms tagged 0 stayed where the potentials put them, and those tagged 2 moved as one body. The undoped stacks' and crystalline oxides' values were calculated beforehand in our DFT code, with the same PAW files. A threshold shift is the vacuum step of a blank, which is the same stack with a layer of HfO₂, less this stack's. The learned potential is poor for open 4f shells, so it melted Lu in place of Tm, and only the DFT relaxation tells the two apart. There Tm is trivalent, with its 4f electrons held in the core, so their levels are left out of the gap.", "check_against_measurements": "This method missed its check: for six elements, differences between mean shifts were 0.32 V off, where 0.25 was allowed and predicting no change gives 0.44. That supports a large change's direction, and not its size. The other quantities are unchecked. No measured shift was compared for In. No measured shift was compared for Tm.", "limits": "There is no silicon channel, gate metal or fixed charge, and the layer was put at the interface by hand. The potentials have no explicit long-range electrostatics. PET-MAD's energies favour large dipoles more than r²SCAN's do, so it probably exaggerates differences between layers. The slab's free faces can set its gap. The melt's height is fixed by an assumed volume for each oxide, which the added thickness mostly repeats.", "note": "This is one small glass. Its step scatters from glass to glass by 0.6 to 1.2 V, depending on the layer, so only the mean of many is a prediction. A state's shares are as our DFT code divides it among the atoms, and another division would give other shares.", "caution": "Some of these results are doubtful; see the notes after them.", "zero_of_the_shifts": "The blank only adds HfO₂ to HfO₂, which should shift nothing, yet its vacuum step lies 0.26 ± 0.05 V from that of the stack with no layer, for an unknown cause. So the zero of these shifts is unsure by about that much, and those from the blank were mostly more negative than the measured ones. This layer's mean shift is negative from the blank and positive from the stack with no layer, so the calculation doesn't show which way it moves a threshold.", "threshold_shift_of_all_cells_V": {"mean": -0.171, "standard_error": 0.075, "cells": 128, "mean_from_the_stack_with_no_layer": 0.094}, "r2SCAN": {"vacuum_step_hafnia_less_silica_eV": -1.549, "slab_gap_eV": 4.23, "highest_filled_state_shares": {"O": 0.95, "Si": 0.02, "Hf": 0.02, "Tm": 0.01, "In": 0.0}, "lowest_empty_state_shares": {"O": 0.53, "Si": 0.04, "Hf": 0.19, "Tm": 0.05, "In": 0.18}, "threshold_shift_V": -0.347, "largest_force_left_eV_per_angstrom": 0.635, "dopants": {"In": {"effective_coordination_number": 4.68, "oxygen_bond_angstrom": 2.116, "share_of_its_oxygens_on_Si": 0.5, "share_of_its_oxygens_on_Hf": 0.5}, "Tm": {"effective_coordination_number": 5.53, "oxygen_bond_angstrom": 2.232, "share_of_its_oxygens_on_Si": 0.68, "share_of_its_oxygens_on_Hf": 0.44}}, "Si_O_Si_bridges": 37, "oxygens_on_one_Si": 23, "O_O_bonds": 0}, "structure_from_the_learned_potentials": {"cell_angstrom": [10.5, 10.5, 29.0], "elements": "O O O O Si Si O Si Si Si Si O O Si O O O O Si O O O Si O O O Si Si O Si Si Si Si O O O O Si O O O Si O Si O O O O Si O O O O O O Si Si O Si O O O O O Si O O O O Si O O Hf O O O O O O O O O O O O O O Hf O Hf O Hf O O Hf O O O O O Hf Hf O Hf O O O O O Hf O Hf Hf Hf O Hf O Hf O Hf O O O O O O Hf Hf Hf O Hf O O O Hf Hf Hf O O O O Hf Hf O O O Tm O In Tm Tm O O Tm O O Tm O O Tm O O In O", "tags": "11100110101111110100100100100100010101110111101110000011010011101010010111211112112221122211221212112121222222211222121212121112221211212112111211111111111111111111", "positions_angstrom": [[10.312, 4.468, 13.061], [10.451, 1.155, 14.928], [8.838, 3.531, 15.387], [1.158, 9.436, 7.316], [10.282, 9.322, 8.122], [5.669, 0.507, 15.0], [2.836, 10.043, 12.992], [3.871, 9.848, 6.63], [9.069, 4.672, 16.513], [7.702, 5.45, 6.581], [4.848, 1.099, 10.435], [2.722, 4.849, 13.531], [1.691, 7.452, 9.056], [0.006, 5.919, 12.445], [3.718, 7.42, 13.839], [7.923, 5.78, 16.388], [6.388, 6.367, 6.382], [2.393, 9.659, 10.497], [8.786, 3.986, 8.974], [4.925, 8.612, 6.46], [10.225, 4.886, 9.09], [4.45, 1.598, 8.951], [5.206, 7.167, 7.143], [9.402, 9.587, 12.339], [5.641, 7.363, 8.708], [8.546, 9.056, 5.542], [2.873, 8.596, 9.411], [4.771, 2.083, 7.438], [7.656, 3.997, 5.847], [1.058, 5.842, 9.456], [1.164, 9.407, 5.704], [3.706, 4.853, 8.038], [9.131, 0.048, 5.945], [4.687, 5.071, 9.386], [3.899, 6.18, 7.102], [8.18, 3.546, 10.382], [9.299, 10.493, 7.574], [7.371, 6.493, 12.442], [5.146, 10.08, 10.768], [6.877, 7.903, 13.137], [9.624, 7.906, 7.661], [9.869, 10.46, 11.079], [3.917, 7.599, 10.402], [7.686, 2.221, 11.214], [3.461, 1.52, 11.339], [0.422, 7.996, 5.296], [6.078, 2.06, 10.917], [6.26, 6.475, 11.152], [5.155, 6.534, 9.978], [3.931, 3.467, 7.206], [6.352, 2.299, 7.306], [4.395, 0.877, 6.395], [0.125, 0.099, 5.238], [2.744, 9.601, 5.445], [0.988, 6.817, 13.469], [2.298, 0.299, 11.658], [9.46, 7.758, 6.026], [0.896, 5.979, 11.05], [7.792, 2.586, 6.652], [8.871, 6.288, 5.805], [8.989, 6.574, 12.138], [7.06, 5.181, 13.304], [5.713, 9.617, 15.882], [8.246, 1.367, 5.663], [2.463, 6.353, 14.058], [8.867, 2.793, 7.863], [0.749, 0.767, 11.508], [2.251, 5.004, 8.737], [7.91, 5.144, 8.187], [9.948, 0.307, 16.215], [3.472, 9.816, 8.218], [10.225, 9.569, 9.733], [1.693, 2.524, 18.402], [3.124, 7.497, 17.983], [1.384, 9.463, 23.759], [8.606, 5.911, 19.944], [3.03, 2.608, 20.013], [5.557, 2.486, 20.031], [2.066, 2.457, 16.345], [6.626, 5.965, 23.762], [3.026, 9.298, 20.04], [0.617, 9.687, 16.432], [1.698, 7.713, 21.942], [9.441, 9.468, 23.709], [9.438, 5.972, 23.716], [0.159, 4.996, 16.384], [7.743, 0.73, 18.304], [5.479, 0.715, 23.33], [4.228, 4.222, 21.749], [8.07, 5.968, 22.24], [5.699, 6.041, 19.854], [1.761, 5.841, 17.616], [4.228, 0.715, 21.744], [6.954, 4.217, 21.946], [9.663, 4.031, 19.745], [6.953, 0.716, 21.946], [3.13, 5.938, 20.076], [4.184, 5.975, 23.707], [0.844, 4.473, 18.831], [6.69, 1.693, 15.429], [5.482, 4.217, 23.334], [4.418, 7.687, 19.584], [6.952, 7.717, 21.948], [4.231, 0.714, 19.555], [1.702, 0.715, 21.942], [9.481, 0.717, 21.756], [9.44, 2.466, 23.711], [6.627, 9.467, 23.762], [1.699, 4.219, 21.936], [2.816, 9.464, 22.226], [4.185, 9.468, 23.699], [9.404, 0.692, 19.521], [1.84, 9.215, 18.046], [0.236, 0.715, 23.337], [9.48, 4.219, 21.757], [5.478, 7.716, 23.334], [4.202, 1.222, 14.865], [0.236, 4.216, 23.338], [8.225, 7.796, 18.182], [0.234, 7.714, 23.34], [2.502, 0.66, 18.436], [1.383, 5.962, 23.76], [8.34, 9.478, 20.18], [1.383, 2.469, 23.753], [5.065, 1.546, 17.778], [8.235, 2.53, 20.097], [7.116, 3.467, 14.332], [2.819, 5.966, 22.229], [8.068, 9.467, 22.238], [4.186, 2.467, 23.698], [4.429, 4.338, 19.643], [6.627, 2.466, 23.758], [8.556, 9.985, 15.819], [3.216, 4.215, 17.9], [8.071, 2.466, 22.236], [9.569, 7.918, 19.615], [2.818, 2.468, 22.224], [5.41, 9.552, 19.246], [5.904, 4.268, 18.008], [9.481, 7.714, 21.756], [8.598, 3.982, 17.983], [6.796, 2.482, 18.509], [7.075, 6.063, 18.258], [4.228, 7.715, 21.746], [2.01, 2.149, 13.62], [6.081, 10.409, 13.513], [4.792, 8.868, 12.467], [3.051, 9.493, 16.369], [8.039, 9.563, 13.807], [4.212, 7.866, 16.045], [0.538, 3.276, 14.615], [0.627, 7.302, 18.395], [5.682, 7.398, 17.646], [2.114, 0.404, 14.97], [0.244, 2.257, 19.828], [7.751, 2.427, 12.804], [3.703, 3.065, 13.139], [10.133, 1.246, 17.571], [0.207, 9.636, 19.31], [6.912, 9.403, 17.651], [8.662, 1.022, 10.726], [5.098, 3.752, 14.711], [4.187, 2.9, 16.381], [2.482, 6.329, 15.735]]}, "structure_after_r2SCAN": {"cell_angstrom": [10.5, 10.5, 29.0], "elements": "O O O O Si Si O Si Si Si Si O O Si O O O O Si O O O Si O O O Si Si O Si Si Si Si O O O O Si O O O Si O Si O O O O Si O O O O O O Si Si O Si O O O O O Si O O O O Si O O Hf O O O O O O O O O O O O O O Hf O Hf O Hf O O Hf O O O O O Hf Hf O Hf O O O O O Hf O Hf Hf Hf O Hf O Hf O Hf O O O O O O Hf Hf Hf O Hf O O O Hf Hf Hf O O O O Hf Hf O O O Tm O In Tm Tm O O Tm O O Tm O O Tm O O In O", "tags": "11100110101111110100100100100100010101110111101110000011010011101010010111211112112221122211221212112121222222211222121212121112221211212112111211111111111111111111", "positions_angstrom": [[10.181, 4.277, 12.719], [10.502, 0.839, 14.583], [9.052, 3.154, 15.107], [1.158, 9.436, 7.316], [10.282, 9.322, 8.122], [5.709, 0.436, 14.907], [2.892, 9.848, 12.908], [3.871, 9.848, 6.63], [9.141, 4.364, 16.159], [7.702, 5.45, 6.581], [4.912, 1.001, 10.37], [2.569, 4.459, 13.36], [1.662, 7.478, 9.018], [-0.086, 5.799, 12.312], [3.662, 7.058, 13.548], [7.737, 5.16, 15.82], [6.388, 6.367, 6.382], [2.398, 9.734, 10.512], [8.786, 3.986, 8.974], [4.925, 8.612, 6.46], [10.224, 4.881, 9.051], [4.45, 1.598, 8.951], [5.206, 7.167, 7.143], [9.415, 9.444, 12.219], [5.641, 7.363, 8.708], [8.546, 9.056, 5.542], [2.804, 8.662, 9.414], [4.771, 2.083, 7.438], [7.656, 3.997, 5.847], [1.043, 5.872, 9.396], [1.164, 9.407, 5.704], [3.706, 4.853, 8.038], [9.131, 0.048, 5.945], [4.679, 5.073, 9.384], [3.899, 6.18, 7.102], [8.177, 3.511, 10.368], [9.299, 10.493, 7.574], [7.311, 6.474, 12.373], [5.266, 9.988, 10.658], [6.816, 7.822, 13.168], [9.624, 7.906, 7.661], [9.84, 10.409, 11.018], [3.853, 7.608, 10.365], [7.68, 2.19, 11.212], [3.563, 1.407, 11.267], [0.422, 7.996, 5.296], [6.07, 2.026, 10.916], [6.171, 6.57, 11.133], [5.09, 6.557, 9.948], [3.931, 3.467, 7.206], [6.352, 2.299, 7.306], [4.395, 0.877, 6.395], [0.125, 0.099, 5.238], [2.744, 9.601, 5.445], [0.913, 6.514, 13.444], [2.254, 0.393, 11.766], [9.46, 7.758, 6.026], [0.854, 6.024, 10.982], [7.792, 2.586, 6.652], [8.871, 6.288, 5.805], [8.926, 6.534, 12.082], [6.97, 5.093, 13.084], [5.692, 9.472, 15.666], [8.246, 1.367, 5.663], [2.42, 6.006, 13.868], [8.867, 2.793, 7.863], [0.678, 0.745, 11.405], [2.251, 5.004, 8.737], [7.91, 5.144, 8.187], [9.95, 0.084, 15.903], [3.472, 9.816, 8.218], [10.209, 9.509, 9.709], [1.576, 2.182, 18.028], [3.141, 7.182, 17.65], [1.273, 9.111, 23.353], [8.484, 5.567, 19.596], [2.944, 2.26, 19.637], [5.494, 2.12, 19.582], [2.01, 2.233, 15.946], [6.515, 5.613, 23.356], [2.944, 8.96, 19.655], [0.588, 9.45, 16.173], [1.587, 7.361, 21.536], [9.33, 9.116, 23.303], [9.327, 5.62, 23.311], [0.131, 4.934, 16.114], [7.71, 0.372, 17.95], [5.368, 0.363, 22.924], [4.118, 3.87, 21.343], [7.96, 5.617, 21.834], [5.656, 5.674, 19.454], [1.765, 5.531, 17.376], [4.117, 0.364, 21.338], [6.843, 3.865, 21.54], [9.589, 3.677, 19.375], [6.842, 0.365, 21.54], [3.043, 5.579, 19.669], [4.073, 5.623, 23.301], [0.778, 4.121, 18.476], [6.629, 1.678, 15.534], [5.371, 3.865, 22.928], [4.399, 7.363, 19.217], [6.841, 7.365, 21.542], [4.152, 0.384, 19.158], [1.59, 0.363, 21.536], [9.37, 0.365, 21.35], [9.329, 2.115, 23.305], [6.516, 9.115, 23.356], [1.588, 3.867, 21.53], [2.705, 9.113, 21.82], [4.074, 9.116, 23.293], [9.338, 0.372, 19.164], [1.798, 8.869, 17.743], [0.125, 0.363, 22.931], [9.369, 3.867, 21.351], [5.367, 7.364, 22.928], [4.229, 1.125, 14.655], [0.126, 3.864, 22.932], [8.29, 7.299, 17.678], [0.123, 7.362, 22.934], [2.401, 0.34, 18.062], [1.272, 5.61, 23.354], [8.215, 9.081, 19.727], [1.272, 2.117, 23.347], [4.891, 1.198, 17.406], [8.134, 2.218, 19.661], [7.176, 3.56, 14.292], [2.708, 5.615, 21.823], [7.958, 9.115, 21.832], [4.075, 2.116, 23.292], [4.39, 3.958, 19.284], [6.516, 2.114, 23.352], [8.53, 9.808, 15.605], [3.16, 3.892, 17.592], [7.96, 2.114, 21.83], [9.503, 7.554, 19.224], [2.707, 2.116, 21.818], [5.344, 9.206, 18.875], [5.828, 3.915, 17.601], [9.37, 7.362, 21.35], [8.574, 3.767, 17.616], [6.703, 2.065, 17.969], [7.022, 5.664, 17.881], [4.117, 7.363, 21.34], [2.099, 1.717, 13.137], [6.132, 10.458, 13.387], [4.722, 8.744, 12.282], [3.026, 9.143, 16.08], [7.997, 9.524, 13.599], [4.236, 7.563, 15.722], [0.572, 2.965, 14.104], [0.659, 7.003, 18.172], [5.716, 7.061, 17.277], [2.158, 0.16, 14.833], [0.174, 1.927, 19.516], [7.741, 2.397, 12.797], [3.848, 2.817, 12.947], [10.118, 1.058, 17.242], [0.099, 9.317, 18.934], [6.961, 8.997, 17.352], [8.603, 0.953, 10.716], [5.127, 3.655, 14.491], [4.158, 2.772, 16.106], [2.578, 5.968, 15.518]]}, "notes_on_the_results": {"known_limit": "Where our DFT code holds a lanthanide's 4f shell in the core, it uses pslibrary's PAW files with an added f projector. That projector was set by agreement with VASP, so a repeat in VASP isn't wholly independent. "}, "run_times": ["melt and quench of 2 cells with the learned potential PET-MAD, 64 runs (164 atoms): 2,062 to 6,628 s each on 4 vCPUs (AMD EPYC, Intel Xeon).", "r²SCAN relaxation in our DFT code, 128 runs (164 atoms): 166 to 1,168 s each on 16 vCPUs (AMD EPYC, Intel Xeon).", "HSE06 single point in our DFT code, 4 runs (164 atoms): 522 to 1,091 s each on 16 vCPUs (AMD EPYC, Intel Xeon)."]}